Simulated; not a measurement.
{"formula": "Sr3GdSb3", "space_group": "Cc", "property": "altermagnetism and spin splitting", "method": {"name": "r²SCAN+rVV10", "program": "dft", "known_error": "Its classing of a given order agreed with a second analysis for all 137 antiferromagnets in our tests, and r²SCAN overstated the largest splitting by 40% in the one metal that we set against photoemission (Yang et al., arXiv:2405.12575)."}, "notes": ["These values belong to the calculated collinear order, which may well not be the real one, and another order would have others.", "The remaining notes are on the crystal's structure and ground state.", "Without spin–orbit coupling, a narrow gap in r²SCAN+rVV10 of a compound of Sb, Te, Hg or Tl can be too wide as well as too narrow.", "With spin–orbit coupling a gap in r²SCAN+rVV10 is usually too narrow, so it needn't be nearer the real one than the gap without.", "r²SCAN+rVV10 can choose the wrong magnetic order, or give one to a crystal that really has none."], "structure": {"cell": {"a": 9.779, "b": 13.711, "c": 8.469, "beta": 124.89}, "sites": [["Sr", "4a", 0, 0.0005, 0], ["Sr", "4a", 0.1027, 0.2484, 0.2142], ["Sr", "4a", 0.3127, 0.181, 0.8472], ["Gd", "4a", 0.0655, 0.429, 0.8516], ["Sb", "4a", 0.2353, 0.3851, 0.6016], ["Sb", "4a", 0.3259, 0.0585, 0.4872], ["Sb", "4a", 0.4267, 0.3091, 0.2232]], "relaxed_in": "r²SCAN+rVV10", "starting_structure": "a guess, made by putting other elements into another crystal's structure, and relaxing or resizing it with learned potentials"}, "values": {"is_altermagnet": true, "largest_spin_moment_within_a_sphere_μB": 7.08, "wave_type": "d", "mean_splitting_in_the_top_1_eV_of_filled_states_eV": 0.013, "mean_splitting_in_the_bottom_1_eV_of_empty_states_eV": 0.021, "largest_splitting_in_those_filled_states_eV": 0.076, "is_clearly_below_other_sorts_of_order": false, "best_other_order_less_best_altermagnet_meV_per_magnetic_atom": 0.3}, "ground_state": {"method": "r²SCAN+rVV10", "program": "dft", "energy_above_hull_meV_per_atom": 0, "magnetic_order": "antiferromagnetic"}, "notes_on_the_results": {"notes": ["In the calculated order, spins are opposed in all of the Gd–Gd pairs at 4.66 Å and in all at 6.50 Å. The real crystal's pattern can be another.", "It is an altermagnet, of d-wave type. No translation or inversion takes one spin's atoms to the other's, but a glide reflection does. So the two spins' bands are split, with a sign that changes across two surfaces through Γ. Of the orders that were searched, the best that isn't an altermagnet lies within 1 meV per Gd of it, which is too close to rank. That compares the best order of each sort on the structure and k-points of the search's rougher runs, and so leaves out what each gains by relaxing. An order that alternates from cell to cell is no altermagnet. For each of the 5 distinct ways to double the cell, the one that is most like this order was also run, with no atom moved from this order's own relaxed structure. The lowest of those, which alternates across the (1 1 −1) planes, lies within 1 meV per Gd of it, which is too close to rank. The energy that is given for the best other order counts the lowest of the doubled cells too.", "The splittings leave out spin–orbit coupling, and are between each band and the same band of the other spin at its k-point. A mean splitting is over a mesh of 251 k-points that is skewed to keep off the planes where symmetry allows no splitting. The largest splitting found in the top 1 eV of the filled states is 0.076 eV, between −0.86 and −0.79 eV from the valence top, at a point near k = (0.25, 0.58, 0.33). Bands are paired in order of energy, which understates a splitting where they cross. Here k is in the reciprocal axes of the conventional cell."]}, "run_times": {"this_property": ["r²SCAN+rVV10 single point with band energies (14 atoms, 90 k-points, bands at 125 k-points, spin-polarised): 3.5 min on 16 vCPUs (Intel Xeon).", "r²SCAN+rVV10 single point, 6 runs (spin-polarised): from 25 s to 1.7 min (both of those: 28 atoms, 32 k-points) on 16 vCPUs, summing to 5.5 min.", "Together these used 2.4 vCPU-hours."]}}